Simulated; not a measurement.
{"formula": "HoRh", "space_group": "Pm-3m", "property": "relaxed structure and ground state", "method": {"name": "r²SCAN+rVV10", "program": "our DFT code", "in_general": "The crystal is relaxed with density functional theory in our DFT code, a plane-wave PAW code, using r²SCAN+rVV10, with spin. That is r²SCAN, a meta-GGA functional, with the nonlocal rVV10 term for dispersion forces. DFT starts from a learned potential's guess (PET-MAD or PET-OMat) where that lies near the starting structure, and from the starting structure too where the guess goes far. A few collinear magnetic orders are tried wherever a moment survives, and the relaxation keeps the starting symmetry unless such an order lowers it. All this is at 0 K, for perfectly ordered crystals, without zero-point energy, spin–orbit coupling or a Hubbard U.", "caveats": ["Holding 4f in the core leaves false steps in formation energy. Beyond La's own error against measurement, our sesquioxides in plain r²SCAN are bound too weakly by 0.4 eV for each Pr, 0.25 for Nd and 0.1 for Sm, and too strongly by up to 0.1 for Tb to Er and 0.2 for Tm.", "The steps are smaller in alloys. The energy above competing phases mostly cancels these steps. A frozen 4f shell overstates the lanthanides' contraction. In our r²SCAN tests against measured cells, insulators' volumes were typically 2% too large with Pr or Nd and 1 to 2% too small with Dy to Tm, against 0.5% too large with Y, La or Lu.", "Our PAW files hold the 4f electrons of Ho in the core, as those of a trivalent ion, so its 4f moments and levels are left out unless a method treats that shell by name."]}, "notes": ["Ho is calculated as trivalent, with its 4f electrons held in the core, so their moment and levels are left out. Its PAW file is pslibrary's, regenerated by Quantum ESPRESSO 7.5's atomic code with an added f projector that was set by agreement with VASP.", "Holding 4f in the core leaves false steps in formation energy. Beyond La's own error against measurement, our sesquioxides in plain r²SCAN are bound too weakly by 0.4 eV for each Pr, 0.25 for Nd and 0.1 for Sm, and too strongly by up to 0.1 for Tb to Er and 0.2 for Tm. Gd's and Lu's, with 4f in the valence, are 0.15 and 0.2 too weak on that scale. The steps are smaller in alloys. The energy above competing phases mostly cancels these steps. A frozen 4f shell overstates the lanthanides' contraction. In our r²SCAN tests against measured cells, insulators' volumes were typically 2% too large with Pr or Nd and 1 to 2% too small with Dy to Tm, against 0.5% too large with Y, La or Lu."], "values": {"volume_Å3_per_atom": 19.04, "density_g_per_cm3": 11.68, "band_gap_eV": 0.0, "magnetic_order_without_4f_moments": "none"}, "structure": {"cell": {"a": 3.364}, "sites": [["Ho", "1a", 0, 0, 0], ["Rh", "1b", 0.5, 0.5, 0.5]], "relaxed_in": "r²SCAN+rVV10", "starting_structure": "a measured one from the Crystallography Open Database", "before_relaxation": {"space_group": "Pm-3m", "cell": {"a": 3.377}, "sites": [["Ho", "1a", 0, 0, 0], ["Rh", "1b", 0.5, 0.5, 0.5]]}}, "measured": ["Measured at an unlisted temperature: a = 3.377 Å (Chamard-Bois et al., Solid State Communications 10, 685, 1972; COD 1523385). The relaxed volume is 1.1% smaller."], "notes_on_the_results": {"notes": ["Relaxed HoRh: space group Pm-3m, 2 atoms in the primitive cell, 19.04 Å³ per atom, 11.68 g/cm³", "Neighbours: Ho has 8 Rh at 2.91 Å and 6 Ho at 3.36 Å. Rh has 8 Ho at 2.91 Å and 6 Rh at 3.36 Å.", "Formation energy: −0.985 eV per atom, from hcp Ho (space group P6_3/mmc) and fcc Rh (space group Fm-3m).", "Magnetism: no moments. No lower state came from starting with parallel spins. The first, coarse run had moments, which died in the relaxation. Ho's 4f moment is left out, since its 4f electrons are held in the core.", "Band gap (r²SCAN+rVV10): none, so it is a metal. The density of states at the Fermi level, averaged over about 0.1 eV, is 0.40 per eV per atom."]}, "run_times": {"this_calculation": ["Our DFT code, r²SCAN+rVV10 single point, 4 runs (2 atoms): from 2 s to 10 s (both of those: 1,458 k-points, spin-polarised, light settings) on 4 vCPUs, summing to 18 s.", "Our DFT code, r²SCAN+rVV10 relaxation, 3 runs (2 atoms): from 25 s (5,488 k-points, 4 steps) to 30 s (2,916 k-points, spin-polarised, 5 steps) on 4 vCPUs, summing to 84 s.", "Our DFT code, r²SCAN+rVV10 single point with band energies (2 atoms, 1,024 k-points, bands at 190 k-points): 6 s on 4 vCPUs (Intel Xeon).", "Together these used 7.2 vCPU-minutes."]}}